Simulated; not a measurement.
{"formula": "LaAg3S3", "space_group": "R-3", "property": "lattice thermal conductivity", "of": {"temperature_K": 300}, "method": {"name": "the phonons' Boltzmann equation with three-phonon, four-phonon and isotope scattering, and wave-like tunnelling between branches, on forces from r²SCAN", "program": "The DFT code, phono3py 4.13 and FourPhonon 1.3, with our own scripts for the force constants", "known_error": "In our tests near 300 K, some in PBEsol, crystals that were too anharmonic for this method or had imaginary modes came out at 0.3 to 4 times the measured value."}, "notes": ["The crystal is taken as perfectly ordered, and any mixing of its elements on one kind of site, as in a solid solution, would usually lower the conductivity, and greatly if their masses differ widely.", "Wavevectors q are in the reciprocal axes of the conventional cell.", "The remaining notes are on the crystal's structure and ground state.", "r²SCAN puts Cu's and Ag's filled d levels too high, so such a compound's gap is typically 0.6 to 1.1 eV too narrow, and can close."], "caution": "Some of these results are doubtful; see the notes after them.", "values": {"conductivity_W_per_m_K": null}, "structure": {"cell": {"a": 7.349, "c": 20.6}, "sites": [["Ag", "18f", 0.0022, 0.3215, 0.1234], ["La", "6c", 0, 0, 0.3337], ["S", "18f", 0.0016, 0.348, 0.9212]], "relaxed_in": "r²SCAN", "starting_structure": "a calculated one from the Alexandria database"}, "ground_state": {"method": "r²SCAN", "program": "dft", "energy_above_hull_meV_per_atom": 37, "magnetic_order": "none"}, "notes_on_the_results": {"notes": ["The conductivity isn't settled, since at 300 K the calculated widths of its phonons are on average 12.6% of their frequencies, and we trust this perturbation theory only up to 8%. Without four-phonon scattering, whose calculated rates are unsure once they are so high, the mean width would be 8.4%. The fitted force constants give no imaginary phonon.", "The solution itself came to 0.38 W/(m K), as a mean over directions. That and the figures below may be far off, and count as no values. In our tests, crystals that were too anharmonic mostly came out at 0.4 to 0.9 times their measured conductivities, but CuI at 4 times. The force constants were fitted to the forces in 100 randomly displaced supercells, with Born charges found by perturbation theory with r²SCAN.", "By direction, the solution came to 0.40 W/(m K) in the plane of a and b, and 0.35 along c.", "The heat capacity is 1.72 MJ/(m³ K). In displacements as large as classical thermal motion's, the cubic forces are 26% of the harmonic ones. The strongest bonds set that figure, which says little of a loosely held atom. Over all the modes, most of which carry little heat, the phonons' widths are on average 12.6% of their frequencies, and would be 8.4% without four-phonon scattering. Four-phonon collisions make 31% of the scattering of those that carry the heat.", "Half of the heat is carried by phonons below 24 cm⁻¹, and nine tenths below 100, in a spectrum that reaches 292 and whose widest gap runs from 128 to 162. Half is carried by free paths of over 5.9 nm, in modes that hold 0.33% of the heat capacity. Half is carried by phonons that are faster than 1.7 km/s, and half by those that live longer than 3.1 ps. These medians follow whichever modes still carry the heat, so more scattering can raise them.", "By frequency, in steps of 20 cm⁻¹ from zero, the shares of the heat are 27, 47, 7, 4, 5, 2, 1, 0, 1 and 2%, with 5% above 200. By branch, counted from the lowest at each wavevector, the first 6 carry 26, 23, 25, 2, 1 and 0%, and the other 36 together 23%.", "These are the 8 modes with the largest shares of the heat on this mesh of 729 wavevectors, each with its number of equivalent wavevectors, its frequency, speed and lifetime, and their joint share: branch 3 at q = (1/9, 0, 0), ×6, 22 cm⁻¹, 3.5 km/s, 6.7 ps, 8.9%; branch 3 at q = (0, 0, 1/3), ×2, 21 cm⁻¹, 3.8 km/s, 15 ps, 7.7%; branch 1 at q = (1/9, 0, 0), ×6, 10 cm⁻¹, 1.7 km/s, 18 ps, 5.7%; branch 3 at q = (1/9, 0, 1/3), ×6, 29 cm⁻¹, 3.3 km/s, 3.0 ps, 3.1%; branch 2 at q = (1/9, 0, 1/3), ×6, 16 cm⁻¹, 1.9 km/s, 9.5 ps, 3.1%; branch 2 at q = (1/9, 0, 0), ×6, 12 cm⁻¹, 2.0 km/s, 6.5 ps, 3.0%; branch 1 at q = (1/9, 0, 1/3), ×6, 15 cm⁻¹, 1.9 km/s, 8.7 ps, 2.8%; branch 2 at q = (0, 1/9, 1/3), ×6, 16 cm⁻¹, 1.9 km/s, 8.4 ps, 2.8%. The modes nearest Γ also stand for the longer waves that the mesh misses, so their shares, and those of the lowest frequencies, depend on the mesh. The four-phonon rates are sampled at random, so the lifetime and share of a mode that is scattered mostly that way can be far off.", "It would be 29% higher without four-phonon scattering, the same with one isotope of each element, and the same by relaxation times, which treat every collision as resisting the flow. Tunnelling between modes gives 53% of it, or 0.20 W/(m K), which is left out of the shares of the heat above. Our own correction for the longest sound waves, which phono3py's mesh samples poorly, gives 8% of the conductivity. In grains of 100 nm, whose walls scatter every phonon, it is 0.36 W/(m K), or 95% as much. That includes 0.20 W/(m K) of tunnelling, which was calculated again with the walls' scattering added to the modes' widths. Of the heat in those grains, tunnelling aside, half is carried below 28 cm⁻¹ and nine tenths below 112, and the lowest three branches carry 70%. With tunnelling, the conductivity within such a grain is 0.38 W/(m K) along a, 0.38 along b and 0.32 along c. Tunnelling isn't calculated again for the mean values without four-phonon scattering and with one isotope of each element, but is held at 0.20 W/(m K).", "By the fitted force constants, the lowest optical mode at Γ is 40 cm⁻¹, moving the atoms mostly perpendicular to c, with 95% of its kinetic energy on Ag; and the lowest mode of the waves that double the cell, at q = (1/2, 0, 1/2), is 31 cm⁻¹, moving the atoms mostly perpendicular to c, with 79% of its kinetic energy on Ag and 11% on La. Under 40 cm⁻¹ the fit can be off by tens of cm⁻¹, and can hide a weak instability. A mode can be low because its atoms are heavy, so these shares needn't show which atom is held most loosely.", "At 300 K its phonons are strongly damped. Heat then also shifts their frequencies, which is left out, and can change the value by a third or more.", "A separate calculation of its harmonic spectrum, by frozen waves, found no imaginary mode at its own wavevectors."]}, "run_times": {"this_property": ["Drawing of randomly displaced supercells: 2 s on 4 vCPUs (AMD EPYC).", "r²SCAN single point, 94 runs: from 8 s (42 atoms, 2×2×2 k-mesh) to 40 s (70 atoms, 2×2×2 k-mesh) on 16 vCPUs (AMD EPYC), summing to 28 min.", "r²SCAN single point, 10 runs (42 atoms, 6 k-points): 36 to 46 s each on 4 vCPUs, summing to 6.8 min.", "r²SCAN DFPT permittivity and Born charges with their ground state (14 atoms, 4×4×4 k-mesh, further k-points of its own for the field's response): 61 s on 16 vCPUs (AMD EPYC).", "phono3py and FourPhonon, phonon Boltzmann transport with three-phonon scattering and randomly sampled four-phonon processes, after a fit of force constants to given forces (14 atoms, 729 three-phonon q-points): 5.9 min on 16 vCPUs (AMD EPYC).", "Together these used 9.9 vCPU-hours."]}}